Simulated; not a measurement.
{"formula": "Na", "space_group": "Im-3m", "property": "the elastic constants, and the bulk, shear and Young's moduli", "method": {"name": "small strains, starting from the crystal as relaxed in LAK", "program": "VASP 6.6.1", "run_in": "LAK", "as_run": ["VASP left the PAW compensation charge out of the functional (LNOAUGXC), except in each run's rough start in PBEsol.", "VASP strained the relaxed crystal, in LAK."], "in_general": "The cell is strained slightly along each independent direction, its atoms are relaxed, and the elastic constants are read from the stresses, in the ground state's own method and magnetic order. The moduli are Hill's means for a dense polycrystal at 0 K. They say how a perfect crystal gives at first, and nothing of when it yields or breaks. Our DFT code, VASP or ABINIT gives the forces and stresses, and our own scripts fit the constants to them. Outside our DFT code they also relax the atoms, and they correct VASP's stress for its cutoff."}, "notes": ["VASP strained the relaxed crystal, in LAK."], "caution": "Some of these results are doubtful; see the notes after them.", "values": {"bulk_modulus_in_GPa": 8.0, "shear_modulus_in_GPa": 3.0, "Young's_modulus_in_GPa": 8.0}, "structure": {"cell": {"a": 4.199}, "sites": [["Na", "2a", 0, 0, 0]], "relaxed_in": "LAK", "starting_structure": "a measured one from the Crystallography Open Database"}, "notes_on_the_results": {"notes": ["Elastic constants in GPa (atoms relaxed under strains of about 2%): C₁₁ = 9.1, C₁₂ = 7.5, C₄₄ = 6.5.", "A polycrystal, by Hill's mean: bulk modulus 8.0 GPa, shear modulus 3.0 GPa, Young's modulus 8.0 GPa, Poisson's ratio 0.34. The crystal is so anisotropic that the mean is only a rough guide, since Reuss's and Voigt's bounds put the shear modulus between 1.7 and 4.2 GPa.", "VASP left the PAW compensation charge out of the functional (LNOAUGXC), except in each run's rough start in PBEsol. The crystal was first relaxed again with that setting, which changed its volume by under 0.1%. This calculation doesn't test the error that LNOAUGXC itself brings.", "Each strained cell's stress is from a further run on its relaxed atoms, which was restarted until that stress changed by under 0.004 GPa."]}, "run_times": {"this_calculation": ["VASP, LAK single point for the elastic constants, 3 runs (1 atom): from 22 s (5×5×5 k-mesh, light settings) to 11 min (22×22×22 k-mesh, restarted until its stress was steady) on 4 vCPUs, summing to 21 min.", "The learned potential PET-OMat, finite-difference Hessian to precondition DFT's relaxation for the elastic constants, 4 runs (1 atom): 2 to 12 s each on 4 vCPUs, summing to 25 s.", "VASP, LAK relaxation for the elastic constants, 2 runs (1 atom, 3 steps): 87 s (11×11×11 k-mesh) and 5.8 min (15×15×15 k-mesh) on 4 vCPUs.", "VASP, LAK relaxation in a fixed cell for the elastic constants, 2 runs (1 atom, 22×22×22 k-mesh, 1 step): 6.9 to 7.0 min each on 4 vCPUs (AMD EPYC).", "Together these used 2.9 vCPU-hours."]}}